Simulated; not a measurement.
{"formula": "Mg5Rh2", "space_group": "P6_3/mmc", "property": "surface energy and work function", "of": {"face": "(1 0 -1 1)", "termination": "half a plane of Mg, with Mg at 0.29 Å and 2 Rh at 0.70 Å beneath it as cut"}, "method": {"name": "r²SCAN on a slab", "program": "dft", "known_error": "In our r²SCAN tests, work functions were 0.2 eV too low on average and up to 0.7 (37 faces of 16 crystals), and five elements' mean surface energies within 21% of measurement; compounds' are untested."}, "notes": ["The surface stress is rough: in our test on one face of a metal, it went from 0.8 to 1.9 N/m with the mesh and the thickness.", "The cut leaves half of one plane on each side, and a face that ends in a whole plane can have very different values.", "The cut breaks 24.7 Mg–Mg (2.88 to 3.24 Å) and 18.2 Mg–Rh (2.58 to 2.89 Å) bonds per nm², for the two new faces together.", "The slab is bare and stoichiometric. A learned potential (PET-OMat) chose its cut and starting positions, from which r²SCAN relaxed it. A reconstruction may have been missed, and no other thickness was tried."], "values": {"surface_energy_J_per_m2": 1.14, "work_function_eV": 3.51, "tensile_surface_stress_averaged_over_directions_N_per_m": 0.4, "outer_atoms_move_out_from_slab_middle_A": {"Mg": 0.18}}, "structure": {"cell": {"a": 8.567, "c": 7.968}, "sites": [["Mg", "2a", 0, 0, 0], ["Mg", "6h", 0.5405, 0.081, 0.25], ["Mg", "12k", 0.1911, 0.3822, 0.0643], ["Rh", "2c", "1/3", "2/3", 0.25], ["Rh", "6h", 0.8782, 0.7564, 0.25]], "relaxed_in": "r²SCAN", "starting_structure": "a measured one from the Crystallography Open Database", "slab": {"atoms": 112, "thickness_A": 10.9, "surface_cell": {"a": 11.7, "b": 16.84, "gamma": 71.2}}}, "ground_state": {"method": "r²SCAN", "program": "dft", "energy_above_hull_meV_per_atom": 10, "magnetic_order": "none"}, "notes_on_the_results": {"notes": ["Another cut of this face gives 1.17 J/m², as the mean of its two sides."]}, "run_times": {"this_property": ["The learned potential PET-OMat, first guess at the structure, which DFT may not use (28 atoms): 10 s on 4 vCPUs (AMD EPYC).", "The learned potential PET-OMat, screening and relaxations of candidate slabs, 4 runs: from 2.6 min (at most 112 atoms, 1 face) to 6.1 min (at most 112 atoms, 10 faces) on 16 vCPUs (AMD EPYC), summing to 15 min.", "r²SCAN relaxation in a fixed cell, 6 runs (cell with vacuum): from 47 s (56 atoms, 25 k-points, 5 steps) to 2.9 min (112 atoms, 12 k-points, 4 steps) on 16 vCPUs (AMD EPYC), summing to 10 min.", "r²SCAN single point, 12 runs: from 22 s (28 atoms, 441 k-points) to 3.5 min (56 atoms, 240 k-points) on 16 vCPUs (AMD EPYC), summing to 23 min.", "Together these used 13 vCPU-hours.", "These runs were for 6 cuts of its faces together."]}}